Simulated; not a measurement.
{"formula": "ZnWN2", "space_group": "P6_3/mmc", "property": "point defect", "of": {"defect": "N on Zn's site"}, "method": {"name": "HSE06 supercell at one k-point, with the atoms held where r²SCAN left them after a search in PBEsol, and corrected for its size", "program": "VASP 6.6.1, with our DFT code for the band gap and the permittivities, and pydefect 0.10.1 for the correction"}, "notes": ["Charges from +3 to −3 were calculated, in a supercell of 96 atoms whose images lie 10.1 Å apart. There, at one mean-value k-point, away from Γ, VASP relaxed 21 defect structures with PBEsol, and then, with r²SCAN, the best at each charge that the defect held. A relaxation stops, often at its first step in the second functional, once it is predicted to gain under 4 meV more in the first or 8 meV in the second, and that gain is counted. One that runs out of steps may have up to 50 meV left. The size correction (after Kumagai and Oba) uses a static permittivity of 18 to 36 by axis.", "VASP then ran HSE06 on three of the defect's structures and on the perfect cell, with the atoms held. Those are the states that were stable in r²SCAN or might become so, and the hybrid hasn't tested any other charge. The valence-band top is the perfect cell's highest level, moved by r²SCAN's step from its k-point to the true top, and the gap of 1.0 eV is HSE06's by our DFT code. These values leave out spin–orbit coupling, which hardly changes the ground state's gap."], "caution": "Some of these results are doubtful; see the notes after them.", "structure": {"cell": {"a": 2.904, "c": 10.768}, "sites": [["Zn", "2a", 0, 0, 0], ["W", "2c", "1/3", "2/3", 0.25], ["N", "4f", "1/3", "2/3", 0.6294]], "relaxed_in": "r²SCAN", "starting_structure": "a calculated one from the Open Quantum Materials Database"}, "values": {"host_band_gap_eV": 0.96}, "ground_state": {"method": "r²SCAN", "program": "our DFT code", "energy_above_hull_meV_per_atom": 35, "magnetic_order": "none"}, "notes_on_the_results": {"notes": ["As the Fermi level rises through the gap, the defect's charge seems to go from 0 to −1, then −2, then −3. (0/−1) isn't settled, and came out shallow: no deeper state of its hole was found, and a hydrogen-like model with a calculated band mass of 0.62 free-electron masses binds it by roughly 0.01 eV. (−1/−2) isn't settled: at a charge of −2, its hole might trap itself in so polar a crystal, and no distortion that would trap it was calculated. The charge of −1 may not be stable at all, since the state at a charge of −2 may lie lower. (−2/−3) isn't settled: at a charge of −2, its hole might trap itself in so polar a crystal, and no distortion that would trap it was calculated. Whatever that state's energy, the charges −1 and −3 cross 0.07 eV above the valence-band top and 0.89 eV below the conduction-band bottom. No positive state was found to be stable in the gap.", "Counting from the valence-band top, the study from r²SCAN's energies, in the same gap, has (0/−2) not settled; (−2/−3) not settled. Not all of that study's levels are settled.", "At a charge of −1, it has 1 N at 1.28 Å, where Zn had 6 N at 2.18 Å (of which 5 N are now 2.76 to 4.32 Å away), and lies 2.1 Å off the site, and one N atom has moved 0.9 Å off its site. At a charge of −3, it has 1 N at 1.37 Å, where Zn had 6 N at 2.18 Å (of which 5 N are now 2.68 to 3.91 Å away), and lies 1.8 Å off the site, and 2 Zn atoms have moved 1.3 Å towards the defect's site.", "In HSE06 some of the charge is in a band at a charge of 0, so that state is left out.", "At a charge of −3, HSE06 leaves a force of 0.9 eV/Å, net of any in the perfect cell, on an atom, so that state might gain up to some tenths of an eV by relaxing.", "These further numbers aren't settled. A state at a charge of 0 isn't counted, since some of the charge is in a band. If it is counted, then by HSE06's own states, at 0, −1 and −3, (0/−1) lies 0.17 eV inside the valence band. The energy of so spread a hole depends on the cell. At its one k-point, the perfect crystal's highest filled level lies 0.37 eV below the valence-band top, and the hole gains up to 0.14 eV by exchange with itself.", "At a charge of −1 it has moved so far that it is really an interstitial beside a vacancy. Only the nearest neighbours are listed, so longer bonds may be left out.", "The study in r²SCAN has this doubt. By a count of its electrons it could be a donor, but no run at a positive charge gave a state that is counted. r²SCAN's valence band lies above HSE06's, and may cover a donor level. So any level near that band may be wrong, and a positive charge may be stable.", "The remaining notes are on the crystal's structure and ground state.", "Another structure of this formula, one built by analogy with a form of ZnMoN₂, in space group P6_3mc, lies 24 meV per atom below the crystal.", "In r²SCAN, a gap as narrow as this crystal's is often half the real one, or less."], "on_the_method": {"known_error": "This sort of defect wasn't checked systematically, but donors' levels deeper than 0.1 eV were 0.3 eV from measured ones on average, and anion vacancies' 0.5 eV."}}, "run_times": {"this_property": ["Our DFT code, r²SCAN single point (8 atoms, 192 k-points): 8 s on 4 vCPUs (Intel Xeon Platinum 8375C).", "Our DFT code, HSE06 single point with band energies (8 atoms, 243 k-points, bands at 2 k-points): 37 s on 16 vCPUs (AMD EPYC).", "Our DFT code, HSE06 single point (8 atoms, 243 k-points): 33 s on 16 vCPUs (Intel Xeon).", "Our DFT code, r²SCAN single point with band energies (8 atoms, 300 k-points, bands at 4 k-points): 6 s on 4 vCPUs (AMD EPYC).", "Our DFT code, r²SCAN DFPT Γ-point phonons, permittivity and Born charges with their ground state (8 atoms, 243 k-points, further k-points of its own for the field's response): 15 s on 16 vCPUs (AMD EPYC).", "pydefect, finite-size charge corrections, 24 runs: 2 to 3 s each on 4 vCPUs, summing to 56 s.", "Its runs, timed or not, include those on the perfect crystal, and the semilocal search for the defect's structures."]}}